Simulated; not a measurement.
{"formula": "Na2TiF6", "space_group": "P321", "property": "Seebeck coefficient against doping and temperature", "of": {"carriers": "electrons"}, "method": {"name": "Boltzmann equation at a constant relaxation time, on r²SCAN's bands with spin–orbit coupling", "program": "The DFT code and BoltzTraP2 26.3.1", "known_error": "In our only tests with gaps over 1 eV in r²SCAN, on three oxides and TiCoSb, whose gaps reach 2.2 eV, it fell short of all 14 measured coefficients, typically by a third."}, "notes": ["BoltzTraP2 interpolated the bands from 23 k-points that symmetry leaves distinct, and misses further points near the edges by about 1 meV.", "Each mass is that of one parabolic band with as many electrons and the same conductivity or Seebeck coefficient.", "The values without an axis are for grains of all orientations side by side.", "While one sign of carrier conducts, the coefficient depends on how the relaxation time changes with energy, and not on its length. The second set of values has scattering in proportion to the density of states, which in doped crystals missed measurements by more, nearly always falling short, and sometimes had the wrong sign.", "Doping only moves the Fermi level in the static crystal's bands, which is crude at 10²¹ per cm³. Phonon drag and polarons are left out, and whether the crystal can be so doped or so heated isn't calculated.", "The remaining notes are on the crystal's structure and ground state.", "The gap of a halide in r²SCAN is typically 25 to 35% too narrow, by our tests."], "caution": "Some of these results are doubtful; see the notes after them.", "structure": {"cell": {"a": 9.163, "c": 5.076}, "sites": [["Na", "3e", 0.3724, 0, 0], ["Na", "3f", 0.708, 0, 0.5], ["Ti", "1a", 0, 0, 0], ["Ti", "2d", "1/3", "2/3", 0.5001], ["F", "6g", 0.0837, 0.1933, 0.7898], ["F", "6g", 0.1407, 0.5904, 0.7108], ["F", "6g", 0.2252, 0.4728, 0.2897]], "relaxed_in": "r²SCAN", "starting_structure": "a calculated one from the Materials Project"}, "values": {"net_doping_per_cm3": [1e+18, 1e+19, 1e+20, 1e+21], "seebeck_coefficient_microvolt_per_K": {"300 K": [-781, -583, -384, -186], "600 K": [-856, -658, -459, -261], "900 K": [-887, -688, -490, -291]}, "seebeck_coefficient_with_scattering_by_density_of_states_microvolt_per_K": {"300 K": [-756, -558, -359, -159], "600 K": [-828, -629, -431, -231], "900 K": [-862, -664, -465, -266]}, "seebeck_coefficient_by_axis_microvolt_per_K": {"a": {"300 K": [-769, -571, -373, -184], "600 K": [-884, -686, -488, -292], "900 K": [-914, -715, -517, -318]}, "c": {"300 K": [-783, -585, -386, -186], "600 K": [-851, -652, -454, -255], "900 K": [-881, -683, -484, -285]}}, "conductivity_over_relaxation_time_1e18_per_ohm_m_s": {"300 K": [0.00024, 0.0024, 0.024, 0.2], "600 K": [8.4e-05, 0.00084, 0.0084, 0.078], "900 K": [4.8e-05, 0.00048, 0.0048, 0.046]}, "conductivity_over_relaxation_time_by_axis_1e18_per_ohm_m_s": {"a": {"300 K": [5.1e-05, 0.00051, 0.0049, 0.039], "600 K": [2e-05, 0.0002, 0.0019, 0.018], "900 K": [1.3e-05, 0.00013, 0.0013, 0.012]}, "c": {"300 K": [0.00062, 0.0062, 0.061, 0.53], "600 K": [0.00021, 0.0021, 0.021, 0.2], "900 K": [0.00012, 0.0012, 0.012, 0.11]}}, "fermi_level_above_the_conduction_band_bottom_eV": {"300 K": [-0.21, -0.15, -0.08, -0.02], "600 K": [-0.46, -0.35, -0.23, -0.11], "900 K": [-0.74, -0.56, -0.38, -0.2]}, "conductivity_mass_in_electron_masses": {"300 K": [120, 120, 120, 140], "600 K": [330, 330, 340, 360], "900 K": [590, 590, 590, 620]}, "seebeck_mass_in_electron_masses": {"300 K": [9.3, 9.3, 9.2, 8.5], "600 K": [8.3, 8.3, 8.3, 8.0], "900 K": [7.0, 7.0, 7.0, 6.8]}, "highest_power_factor_over_relaxation_time_1e10_W_per_m_K2_s": {"300 K": 0.7, "600 K": 0.53, "900 K": 0.39}, "doping_at_that_power_factor_per_cm3": {"300 K": 8e+20, "600 K": 1e+21, "900 K": 1e+21}, "seebeck_coefficient_at_that_power_factor_microvolt_per_K": {"300 K": -205, "600 K": -261, "900 K": -291}, "gap_of_these_bands_eV": 5.52}, "ground_state": {"method": "r²SCAN", "program": "dft", "energy_above_hull_meV_per_atom": 0, "magnetic_order": "none"}, "notes_on_the_results": {"notes": ["The electrons are so heavy that they may hop rather than move in bands, which the calculation assumes.", "The bands have a gap of 5.52 eV, against a gap of 5.53 eV without spin–orbit coupling.", "Within 0.3 eV of their bottom, the conduction bands have minima at Γ (one valley), at H (one valley, 0.05 eV higher), at H (one valley, 0.08 eV higher), at A (one valley, 0.09 eV higher) and further off at other points. Valleys with a barrier of under 15 meV between them count as one.", "The highest power factor is sought among the dopings of 10¹⁷ to 10²¹ per cm³ that give the coefficient the carriers' own sign, and leave the Fermi level within 0.5 eV of the gap. At 600 and 900 K it is still rising at one of those limits."]}, "run_times": {"this_property": ["r²SCAN+SOC single point with band energies, 2 runs (27 atoms, 36 k-points): 64 s (bands at 23 k-points) and 71 s (bands at 40 k-points) on 16 vCPUs (Intel Xeon).", "BoltzTraP2, band interpolation and Boltzmann transport (27 atoms, 72 bands, 23 irreducible k-points): 16 s on 4 vCPUs (AMD EPYC).", "BoltzTraP2, band interpolation and search for valleys (27 atoms, 72 bands, 23 irreducible k-points): 5 s on 4 vCPUs (AMD EPYC).", "Together these used 37 vCPU-minutes."]}}